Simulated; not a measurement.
{"formula": "In5Ga2Sn5", "space_group": "C2/m", "property": "plasma frequency and Fermi velocity", "method": {"name": "r²SCAN", "program": "The DFT code and BoltzTraP2 26.3.1", "known_error": "In our tests on 28 metals, its plasma frequencies missed the measured ones by 13% in the median and were mostly too high, most of all in the magnets Fe and FeSn, at 1.7 and 2.6 times the measured."}, "notes": ["The sums over the Fermi surface are at 300 K, without spin–orbit coupling. The plasma frequency is Drude's, unscreened. All electrons are taken to have one mean free path λ, which isn't calculated. Correlations that make electrons heavier are left out.", "The remaining notes are on the crystal's structure and ground state.", "r²SCAN puts grey tin, the reference for Sn, about 0.1 eV per atom too far below white tin, the metal (against the real difference in Mehl et al., arXiv:2010.07168). So a metal's formation energy can be about 0.1 eV too high for each Sn atom, as our fit to measured intermetallics also finds, with a wide scatter. That changes its energy above the hull only where elemental Sn is a competing phase."], "caution": "Some of these results are doubtful; see the notes after them.", "values": {"plasma_frequency_eV": 7.27, "rms_fermi_velocity_1e5_m_per_s": 10.5, "resistivity_times_mean_free_path_1e-16_ohm_m2": 10.4, "lowest_plasma_frequency_eV": 6.42, "highest_plasma_frequency_eV": 7.79, "resistivity_times_mean_free_path_along_best_axis_1e-16_ohm_m2": 9.31, "resistivity_times_mean_free_path_along_worst_axis_1e-16_ohm_m2": 12.6}, "structure": {"cell": {"a": 15.052, "b": 4.086, "c": 10.778, "beta": 111.96}, "sites": [["In", "2a", 0, 0, 0], ["In", "4i", 0.0731, 0, 0.7579], ["In", "4i", 0.1733, 0, 0.5373], ["Ga", "4i", 0.3506, 0, 0.0082], ["Sn", "2d", 0, 0.5, 0.5], ["Sn", "4i", 0.2446, 0, 0.1918], ["Sn", "4i", 0.3918, 0, 0.7158]], "relaxed_in": "r²SCAN", "starting_structure": "a calculated one from the Alexandria database"}, "ground_state": {"method": "r²SCAN", "program": "dft", "energy_above_hull_meV_per_atom": 128, "magnetic_order": "none"}, "notes_on_the_results": {"notes": ["The plasma frequency is 7.79 eV at 8° from a, 7.53 along b and 6.42 at 8° from the normal to the ab plane, with a root mean square of 7.27. On their own k-mesh, these sums have 0.47 states per eV and atom at the Fermi level.", "The resistivity times λ is 9.31 × 10⁻¹⁶ Ω m² at 10° from a, 9.79 along b and 12.6 at 10° from the normal to the ab plane, with a harmonic mean of 10.4.", "A check of the slopes at some points suggests that the interpolation makes the plasma frequency about 4% too low.", "The remaining notes are on the crystal's structure and ground state.", "The crystal's relaxation moved far from the starting structure.", "Started from a learned potential's guess instead, DFT relaxes the crystal into another form, with space group C2/m and 26.35 Å³ per atom, which is 25 meV per atom lower, and which the energy above the hull doesn't count."]}, "run_times": {"this_property": ["r²SCAN single point with band energies, 20 runs (12 atoms, 144 k-points): from 15 s (bands at 86 k-points) to 76 s (bands at 1,565 k-points) on 16 vCPUs, summing to 17 min.", "BoltzTraP2, band interpolation and Boltzmann transport, 4 runs (12 atoms, 12 bands): from 16 s (86 irreducible k-points) to 32 s (1,513 irreducible k-points) on 4 vCPUs (AMD EPYC), summing to 96 s.", "BoltzTraP2, band interpolation and Boltzmann transport, 2 runs (12 atoms, 12 bands): 2.2 min (4,521 irreducible k-points) and 8.3 min (12,517 irreducible k-points) on 32 vCPUs.", "Together these used 10 vCPU-hours."]}}